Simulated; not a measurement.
{"formula": "MgZrPt2Sb2", "space_group": "I-42d", "property": "refractive index and optical absorption", "method": {"name": "r²SCAN with spin–orbit coupling, by independent particles, with the shift that would give HSE06's gap without the coupling, and without excitons, local fields or phonons", "program": "dft", "known_error": "In our tests it missed 15 measured gaps of compounds of Tl, Pb or Bi by 0.4 eV on average, mostly too low, and eight refractive indices were 4% too high."}, "notes": ["Each transition is smeared by 0.1 eV, which limits how well an onset is placed.", "The onsets share the error of HSE06's gap. In our tests on nine compounds of Pd, Pt or Ir without moments, none an oxide, fluoride or chloride, HSE06 missed the measured gap by 0.3 eV on average, either way.", "The remaining notes are on the crystal's structure and ground state.", "The ground state's two gaps alone don't show whether spin–orbit coupling has inverted the bands.", "With spin–orbit coupling a gap in r²SCAN is usually too narrow, unless the bands are inverted, so it needn't be nearer the real one than the gap without."], "caution": "The crystal's structure or ground state is in some doubt; see the notes after the results.", "values": {"refractive_index_at_long_wavelengths": 4.26, "electronic_permittivity": 18.1, "refractive_index_at_589_nm": 4.73, "refractive_index_at_589_nm_by_polarisation": {"across c": 4.73, "along c": 4.74}, "birefringence_at_long_wavelengths": 0.09, "birefringence_at_589_nm": 0.009, "abbe_number": null, "onset_of_direct_absorption_at_1_per_μm_eV": 0.59, "onset_above_band_gap_eV": 0.14, "onset_of_direct_absorption_at_10_per_μm_eV": 1.4, "direct_absorption_at_589_nm_per_μm": 28, "efficiency_of_an_ideal_solar_cell_0.5_μm_thick_by_direct_absorption_percent": 11.3}, "structure": {"cell": {"a": 6.346, "c": 12.727}, "sites": [["Mg", "4a", 0, 0, 0], ["Zr", "4b", 0, 0, 0.5], ["Pt", "8d", 0.2608, 0.25, 0.125], ["Sb", "8c", 0, 0, 0.245]], "relaxed_in": "r²SCAN", "starting_structure": "a calculated one from the Open Quantum Materials Database"}, "ground_state": {"method": "r²SCAN", "program": "dft", "energy_above_hull_meV_per_atom": 0, "magnetic_order": "none"}, "notes_on_the_results": {"notes": ["Every transition is moved up by 0.22 eV, which without the coupling would make the least direct gap 0.57 eV, as in HSE06. The coupling narrows r²SCAN's least direct gap by 0.12 eV, to 0.23 eV, which the shift makes 0.45 eV. It narrows r²SCAN's band gap by 0.12 eV, and the same change turns the 0.57 eV in HSE06 into 0.44 eV.", "Some polarisation reaches 1 per μm at 0.45 eV, and at 0.65 eV all of them do, a spread of 0.20 eV. By axis, it is first reached at 0.65 eV across c and 0.45 eV along c.", "Up to 7 eV, the mean ε₂, smoothed, has a peak of 18 at 2.9 eV.", "Light of 589 nm lies above the direct gap, so the index there is the real part of a complex one, which we haven't tested and which can change fast with the wavelength. The mean index doesn't rise from 656 nm to 486, where it is 4.70 and 4.34, so it has no Abbe number.", "Sunlight (AM1.5G) offers 66.8 mA/cm² above the band gap of 0.44 eV, of which a film 500 nm thick on a mirror, with no reflection at its front, absorbs 63.6. With only the radiative loss of a perfect absorber with that gap, a film's efficiency would be 11.3%.", "Without the coupling, by the same functional and shift, absorption would reach 1 per μm at 0.72 eV, which is 0.15 eV above its band gap of 0.57 eV; the spread between polarisations would be 0.20 eV; at 589 nm the absorption would be 26 per μm and the index 4.86; a film's efficiency would be 16.5%.", "The remaining notes are on the crystal's structure and ground state.", "Without spin–orbit coupling, a narrow gap in r²SCAN of a compound of Sb, Te, Hg or Tl can be too wide as well as too narrow."]}, "run_times": {"this_property": ["r²SCAN single point (12 atoms, 32 k-points): 10 s on 4 vCPUs (AMD EPYC).", "HSE06 single point with band energies (12 atoms, 75 k-points, bands at 1 k-point): 50 s on 16 vCPUs (AMD EPYC).", "r²SCAN+SOC single point with band energies (12 atoms, 75 k-points, with a search for the band edges over many further k-points): 33 s on 16 vCPUs (AMD EPYC).", "r²SCAN+SOC ground state and band symmetries (12 atoms, 4×4×4 k-mesh): 48 s on 16 vCPUs (AMD EPYC).", "r²SCAN+SOC single point with independent-particle optics (12 atoms, 147 k-points, 3,969-point k-mesh for the optics, 158 empty bands): 22 min on 32 vCPUs (AMD EPYC).", "r²SCAN single point with independent-particle optics (12 atoms, 147 k-points, 3,969-point k-mesh for the optics, 79 empty bands): 4.3 min on 16 vCPUs (AMD EPYC).", "r²SCAN single point with independent-particle optics (12 atoms, 147 k-points, 79 empty bands): 9.5 min on 4 vCPUs (AMD EPYC).", "Together these used 14 vCPU-hours."]}}